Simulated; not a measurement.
{"formula": "VFePt2", "space_group": "P4/mmm", "property": "magnetic ground state among collinear orders", "method": {"name": "r²SCAN", "program": "dft", "known_error": "On metals of V to Ni other than oxides and halides in our tests, it told rightly whether a magnet has a net moment or is an antiferromagnet in 82 of 96, made strong magnets' net moments 14% too large on average, and gave moments to 13 of 22 that have no magnetic order. Its competing phases and elements may have used any of our builds. Put on one zero, their energies agreed within 0.13 meV per atom in nine of ten, but about one magnetic run in fifty ended in another state."}, "notes": ["The moments are spins alone, and a site's is that within a sphere whose radius is about 0.4 of its atom's shortest bond.", "The values with spin–orbit coupling rest on a further run, with no atom moved and the spins started along c. All the others leave it out.", "Moments that are too large can reverse the polarisation's sign, as they do in iron.", "r²SCAN puts the magnetic metals Cr, Fe and Co too low in energy beside many of their compounds, so one that has been made can seem unstable, most of all where that element is among its competing phases.", "In our tests r²SCAN made most magnetic metals' net moments too large, a few by over half. A weak moment can be several times too large, and even a large one may not be real."], "caution": "Some of these results are doubtful; see the notes after them.", "values": {"magnetic_order": "ferrimagnetic", "kind_of_order_is_decided_in_this_method": true, "net_moment_μB_per_formula_unit": 0.98, "magnetisation_T": 0.2, "site_moments_μB": {"V": -2.06, "Fe": 3.12, "Pt": 0.16}, "spin_polarisation_at_fermi_level_percent": -57, "with_spin_orbit": {"sizes_of_spin_moments_μB": {"V": 2.04, "Fe": 3.11, "Pt": 0.16}, "net_spin_moment_μB_per_formula_unit": 0.99}, "without_it_on_the_same_k_points": {"sizes_of_spin_moments_μB": {"V": 2.06, "Fe": 3.12, "Pt": 0.16}, "net_spin_moment_μB_per_formula_unit": 0.98}, "list_of_orders": [{"order": "the ground state's order (spins opposed in all of the Fe–V pairs at 2.72 Å, none of the V–V pairs at 3.82 Å and none of the Fe–Fe pairs at 3.82 Å)", "energy_meV_per_magnetic_atom": 0}, {"order": "spins opposed in all of the Fe–V pairs at 2.72 Å, all of the V–V pairs at 3.82 Å and all of the Fe–Fe pairs at 3.82 Å (1.6 μB on V)", "energy_meV_per_magnetic_atom": 79}, {"order": "spins opposed in half of the Fe–V pairs at 2.72 Å, none of the V–V pairs at 3.82 Å and none of the Fe–Fe pairs at 3.82 Å (0.8 μB on V)", "energy_meV_per_magnetic_atom": 216}]}, "structure": {"cell": {"a": 3.848, "c": 3.818}, "sites": [["V", "1a", 0, 0, 0], ["Fe", "1c", 0.5, 0.5, 0], ["Pt", "2e", 0, 0.5, 0.5]], "relaxed_in": "r²SCAN", "starting_structure": "a calculated one from the Alexandria database"}, "ground_state": {"method": "r²SCAN", "program": "dft", "energy_above_hull_meV_per_atom": 11}, "notes_on_the_results": {"notes": ["By their coarse meshes of k-points, the list's energies can be several meV off.", "The polarisation is averaged over about 0.1 eV, and is negative since it favours the minority spin.", "The crystal lies 11 meV per atom above another structure of this formula, one built by analogy with a form of VNiPt₂, in space group Pmmn.", "Spins are opposed in all of the Fe–V pairs at 2.72 Å and in none of the Fe–Fe pairs at 3.82 Å.", "This is the lowest state found from ten collinear starts. The list's distances and energies, per V or Fe atom, are from rougher runs with fewer k-points, on the structure relaxed from parallel spins. Some spins of a parallel start turned over by themselves, so there is no relaxed parallel state to compare with. The list leaves out further states, from +219 up."]}}